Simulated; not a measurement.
{"formula": "CoCl2·H2O", "space_group": "Pna2_1", "property": "magnetic ordering temperature, exchange couplings and magnons", "method": {"name": "r²SCAN+U+rVV10 (U = 2.3 eV on Co) fit to collinear orders' energies, with a classical Monte Carlo", "program": "The DFT code and UppASD 6.0.2", "known_error": "On oxides and fluorides with a U it was mostly too low, and came within a quarter of the measured ordering temperature for 7 of 9 in our first test but only 1 of 11 in a second, where it gave 0.1 to 2 times the measured one, and it was far too high for a ferromagnetic iodide."}, "notes": ["These values belong to the calculated collinear order, which may well not be the real one, and another order would have others.", "The couplings are from the energies of collinear orders, with the relaxed crystal held. 15 runs were made, in cells of up to 48 atoms. The k-meshes have 18 to 32 points.", "The magnons are from linear spin-wave theory without anisotropy.", "The Curie–Weiss temperature is much rougher than an ordering temperature, and can have the wrong sign where couplings compete.", "A coupling's neighbours are the number of such pairs that an atom of its first site has, on average.", "The model lacks the coupling between spins two steps apart along a row of neighbours that repeats every 3.50 Å. Where other fits of ours had such a coupling, it made 23 of 149 otherwise stable orders unstable, so a spiral isn't ruled out for the crystal.", "With the same couplings, quantum spins S would have mean-field and Curie–Weiss temperatures (S + 1)/S times as large as these classical ones.", "With a U the couplings and magnons may still be too strong. Classical spins order too low, which can hide that in the temperature.", "The remaining notes are on the crystal's structure and ground state.", "In our tests on five chlorides and bromides, the gap in r²SCAN with a U was up to 1.5 eV too narrow.", "r²SCAN+U+rVV10 can choose the wrong magnetic order, or give one to a crystal that really has none.", "With a U, an order of the d orbitals can distort a crystal far more than it really does."], "caution": "Some of these results are doubtful; see the notes after them.", "values": {"neel_temperature_K": 13, "mean_field_temperature_K": 28, "curie_weiss_temperature_K": 25, "model_keeps_the_order": true, "magnon_bandwidth_meV": 7.8, "fastest_magnon_speed_km_per_s": 0.52, "slowest_magnon_speed_km_per_s": 0.18, "mean_spins_with_what_they_induce_μB": {"Co": 3.0}, "chief_couplings": [{"pair": "Co–Co", "distance_Å": 3.5, "neighbours": 2, "spins": "parallel", "J_meV": 2.2}, {"pair": "Co–Co", "distance_Å": 3.62, "neighbours": 2, "spins": "parallel", "J_meV": 1.2}, {"pair": "Co–Co", "distance_Å": 7.45, "neighbours": 2, "spins": "opposed", "J_meV": -0.21}]}, "structure": {"cell": {"a": 8.766, "b": 11.14, "c": 3.503}, "sites": [["Co", "4a", 0.179, 0.0206, 0], ["O", "4a", 0.1646, 0.6513, 0.4928], ["H", "4a", 0.0549, 0.6402, 0.5158], ["H", "4a", 0.1899, 0.7362, 0.5119], ["Cl", "4a", 0.0316, 0.1281, 0.4977], ["Cl", "4a", 0.1892, 0.4101, 0.0025]], "relaxed_in": "r²SCAN+U+rVV10 (U = 2.3 eV on Co)", "starting_structure": "a measured one from the Crystallography Open Database"}, "ground_state": {"method": "r²SCAN+U+rVV10", "program": "dft", "energy_above_hull_meV_per_atom": 0, "magnetic_order": "antiferromagnetic"}, "notes_on_the_results": {"notes": ["They are fitted to E = −Σ J e·e over pairs of unit vectors, so a positive J favours parallel spins. There are 7 couplings, out to 7.5 Å, which take in those of longer bonds. Of the couplings, 4 are too small to tell from none, and taken as none. The fit has no separate term for 2 bonds within that reach. The fit misses the energies by 0.19 meV per spin, where those energies span 5.9 meV per spin. So large a misfit could hide weak couplings that matter, so the results are rough.", "All of one atom's couplings add up to: Co +7.22 meV. In such a sum each counts as positive where it favours this order. In the model, parallel spins lie 0.42 meV per spin above this order, with the structure held.", "In the model this order is stable against every small turn, so no spiral, canting or other order lies lower.", "The remaining notes are on the crystal's structure and ground state.", "The crystal's relaxation began in space group Pnma with 24 atoms in the primitive cell, and didn't keep that symmetry."]}, "run_times": {"this_property": ["r²SCAN+U+rVV10 single point, 14 runs (spin-polarised): from 15 s (24 atoms, 32 k-points) to 54 s (48 atoms, 20 k-points) on 16 vCPUs (AMD EPYC), summing to 8.2 min.", "r²SCAN+U+rVV10 single point (24 atoms, 32 k-points, spin-polarised): 50 s on 4 vCPUs (AMD EPYC).", "UppASD, classical Heisenberg Monte Carlo temperature scan with the model's ground state and spin waves (4 spins and 12 couplings per cell, supercells of some thousands of spins): 33 s on 16 vCPUs (Intel Xeon).", "Together these used 2.4 vCPU-hours."]}}